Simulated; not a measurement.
{"material": "amorphous B₅₄N₄₆ at 2.151 g/cm³", "nominal_atomic_percent": {"B": 54.0, "N": 46.0}, "how_its_cells_were_made": "Learned potentials (NEPs) cooled 6 melts of about 100 atoms (starting temperature 4000 to 4400 K) at 8.8 to 560 K/ps, at the stated density. Of several coolings of each, the amorphous one of lowest energy was annealed by the learned potential PET-MAD. The amorphous ones were 4 from NEP89. VASP, in r²SCAN+rVV10 without spin, then relaxed each glass's atoms at 0 K. Springs hindered gas molecules from forming while it was hot. The density is an input. So fast a quench leaves far more dangling bonds than a real film has, and the composition may really crystallise or unmix.", "cell": "Number 2 of 4. One cell's values scatter about the glass's.", "atoms_in_the_cell": {"B": 54, "N": 46}, "structure": {"method": "A learned potential's quench, last relaxed in r²SCAN+rVV10 by our DFT code.", "cubic_cell_side_angstrom": 9.824, "positions_angstrom": {"B": [[1.14, 6.76, 6.77], [8.57, 5.52, 6.93], [6.22, 3.92, 1.05], [5.48, 8.68, 5.48], [6.11, 5.96, 2.78], [0.65, 7.24, 3.18], [3.94, 4.53, 1.99], [3.5, 7.58, 6.21], [4.42, 4.32, 6.31], [1.23, 9.7, 0.07], [5.88, 2.98, 2.74], [7.96, 5.52, 4.51], [0.49, 4.69, 3.23], [8.07, 0.42, 7.5], [3.49, 3.13, 8.01], [8.84, 8.29, 1.77], [3.27, 0.25, 6.48], [9.09, 1.79, 9.26], [6.12, 8.48, 1.64], [6.16, 9.36, 8.97], [2.15, 7.39, 0.06], [4.23, 1.08, 8.89], [8.31, 4.2, 9.27], [2.38, 5.84, 3.45], [3.13, 9.03, 8.83], [1.57, 8.5, 5.23], [0.29, 2.24, 3.49], [4.05, 6.92, 2.01], [0.26, 9.63, 3.52], [9.25, 8.57, 6.57], [4.15, 8.22, 9.79], [3.21, 1.93, 4.54], [2.69, 5.08, 9.35], [9.57, 5.86, 1.26], [3.08, 5.17, 6.84], [7.88, 7.98, 7.34], [9.46, 3.75, 5.27], [6.62, 3.93, 7.09], [8.49, 2.81, 7.26], [4.3, 2.61, 6.55], [0.35, 5.97, 8.82], [9.7, 3.31, 1.29], [6.86, 7.39, 0.24], [3.51, 3.18, 0.58], [5.88, 1.14, 0.98], [7.47, 5.93, 9.79], [6.06, 1.51, 5.17], [6.03, 6.4, 6.7], [5.96, 2.48, 6.49], [5.9, 0.56, 3.38], [9.52, 1.24, 5.62], [3.16, 1.99, 2.88], [9.62, 0.86, 1.5], [2.4, 0.29, 1.2]], "N": [[5.6, 0.81, 9.39], [3.35, 7.51, 0.95], [1.65, 8.55, 9.12], [5.6, 4.51, 2.33], [2.92, 8.83, 5.71], [5.06, 7.52, 6.15], [5.87, 9.8, 4.8], [0.39, 3.56, 4.08], [0.07, 2.14, 2.09], [5.69, 4.99, 6.7], [8.96, 0.15, 6.38], [6.09, 2.52, 1.39], [8.73, 5.0, 5.5], [5.65, 8.23, 9.82], [3.39, 1.54, 5.79], [8.22, 1.69, 8.13], [9.18, 3.13, 9.8], [3.64, 4.64, 0.49], [7.55, 8.18, 1.2], [5.89, 0.1, 2.05], [5.44, 7.18, 2.3], [0.27, 1.05, 4.31], [7.02, 4.61, 0.14], [1.08, 5.94, 3.78], [8.99, 5.73, 9.69], [1.01, 8.46, 3.86], [9.26, 2.6, 6.09], [2.59, 6.51, 6.59], [3.41, 3.11, 2.04], [0.15, 5.9, 7.44], [3.6, 0.2, 7.84], [1.64, 6.09, 9.53], [7.19, 9.16, 7.95], [7.4, 6.65, 7.09], [0.09, 4.62, 1.88], [9.29, 9.57, 2.33], [0.64, 7.95, 6.17], [5.97, 1.98, 3.78], [2.8, 4.41, 8.04], [9.78, 0.67, 0.05], [9.7, 7.13, 1.96], [8.03, 4.17, 7.7], [2.88, 0.74, 2.33], [3.57, 2.36, 9.23], [7.26, 6.01, 3.56], [3.5, 5.75, 2.81]]}}, "density": {"method": "It's an input.", "g_per_cm3": 2.15}, "pressure": {"method": "The static pressure at that density, in r²SCAN+rVV10 by our DFT code.", "known_error": "It was within 1.5 GPa of VASP's in 19 films. It depends on the quench, and isn't a prediction of a deposited film's stress.", "gpa": -0.6}, "thermal_conductivity": {"method": "Calculated by the harmonic theory of Allen and Feldman, in r²SCAN+rVV10 without spin, by our plane-wave PAW DFT code. That relaxed the cell's atoms again at its volume, to 0.003 eV/Å, and found its force constants by perturbation theory, at 500 eV and the k-point (¼, ¼, ¼). They were interpolated to 4×4×4 wavevectors. The long-ranged forces of the Born charges are left out in this cell, and the levels there are smeared by 0.05 eV. A mode's diffusivity sums its couplings to the others by the heat flux, and we gave that sum's delta function a Gaussian's standard deviation of 2.3 meV, which is four spacings of the lower half of the modes. The modes have Bose–Einstein statistics, and the structure is frozen at every temperature. Anharmonicity, the long free paths of sound waves, any electrons' heat and a film's interfaces are left out.", "known_error": "It failed its check, and can read far too low. For 17 films of silicon nitride, silicon and carbon at room temperature, it gave a median 0.7 of the measured value, and 0.4 to 1.0 for eight in ten. It told them apart no better than one constant does. Hydrogenated silicon came out at a third of the measured value, and a bulk diamond-like carbon at under a tenth. Three carbon films read 0.8 to 1.5 at room temperature, and 0.4 to 0.9 at 100 K.", "cautions": ["Some of these results are doubtful; see the notes after them."], "at_300_k_w_per_m_k": 1.44, "along_x_y_and_z_at_300_k_w_per_m_k": [0.981, 2.03, 1.32], "by_temperature_w_per_m_k": {"100 K": 0.415, "150 K": 0.704, "200 K": 0.983, "250 K": 1.23, "300 K": 1.44, "400 K": 1.76, "500 K": 1.97, "600 K": 2.12}, "notes_on_the_results": {"cautions": ["In this cell, halving or doubling the Gaussian changes the value at 100 K by 13%.", "Its response to a field was very uneven, or off by over 10% by the program's estimate, so it was run again without the field."]}}, "notes_on_the_results": {"remarks": ["2 of the 6 melts ended with crystallites or stacked layers, and are left out."]}, "run_times": ["r²SCAN+rVV10 relaxation, perturbation theory with a field and Allen–Feldman sums in our DFT code (100 atoms): 506 s on 16 vCPUs (AMD EPYC).", "r²SCAN+rVV10 relaxation, perturbation theory and Allen–Feldman sums in our DFT code (100 atoms): 309 s on 16 vCPUs (AMD EPYC)."]}